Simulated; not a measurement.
{"formula": "NpMgPd6", "space_group": "P4/mmm", "property": "Mössbauer parameters", "of": {"nucleus": "237Np"}, "method": {"name": "r²SCAN", "program": "dft", "known_error": "In our tests its isomer shifts missed 6 measured ones by 6 mm/s on average, of a range of 92."}, "notes": ["The parameters are for atoms at rest. They are calculated with harder PAW data than usual. Velocities are for the γ ray of 59.54 keV. The coupling is eQVzz, for the ground level's tabulated quadrupole moment Q of +3886 mb (Stone, IAEA, INDC(NDS)-0833, 2021).", "The isomer shift is against NpAl₂, from the density at the nucleus by a straight line that is fitted to the measured shifts of 6 sites. So few sites, of which only one is in a metal, make the known error itself unsure. The one of Np(VI) was missed by 16 mm/s when it was left out of the fit. We haven't compared this nucleus's calculated couplings with measured ones.", "Spin–orbit coupling is left out, which can move the gradients at and beside Np. In our tests it moved some heavy elements' by next to nothing, and Bi's in Bi₂Se₃ by over half.", "The gradients are those of the magnetic state, whose order, uneven filling of the orbitals or slight distortion can give a site a gradient or an asymmetry that the structure's symmetry forbids.", "The remaining notes are on the crystal's structure and ground state.", "A partly filled 5f shell has several states in r²SCAN, and a calculation can end in one that is up to 0.1 eV per atom above the lowest, with another gap and another ranking of the magnetic orders. In our tests, r²SCAN's volumes for metals with moments on uranium, plutonium or americium ran from 6% too small to 15% too large.", "The ground state's moments on neptunium are the spins alone, without the orbital moments that spin–orbit coupling brings. The real moments on neptunium, and their order, may be quite different, and in many such metals they vanish.", "DFT can miss strong correlation in the 5f bands of neptunium, so the real states at the Fermi level may be quite different.", "r²SCAN can give a metal moments that are too large, or that the real one lacks, and can choose the wrong order."], "caution": "The crystal's structure or ground state is in some doubt; see the notes after the results.", "structure": {"cell": {"a": 4.073, "c": 7.896}, "sites": [["Np", "1a", 0, 0, 0], ["Mg", "1b", 0, 0, 0.5], ["Pd", "1c", 0.5, 0.5, 0], ["Pd", "1d", 0.5, 0.5, 0.5], ["Pd", "4i", 0, 0.5, 0.2566]], "relaxed_in": "r²SCAN", "starting_structure": "a calculated one from the Alexandria database"}, "values": {"sites": {"Np": {"isomer_shift_mm_per_s": -27, "quadrupole_coupling_mm_per_s": null}}}, "ground_state": {"method": "r²SCAN", "program": "dft", "energy_above_hull_meV_per_atom": 0, "magnetic_order": "antiferromagnetic", "kind_of_order_is_decided_in_this_method": false}, "notes_on_the_results": {"notes": ["At Np the calculation gives a quadrupole coupling eQVzz of −15.99 mm/s, from Vzz = −8.17 along c and η = 0.31 (a coarser mesh of k-points changes it by 0.88 mm/s), with Vzz in 10²¹ V/m².", "No quadrupole coupling is given as a value, since the f shell may be partly filled, and this calculation can't be relied on for which of its orbitals are filled.", "No hyperfine field is given, since at Np it usually comes mostly from the 5f electrons' orbital moment, which needs spin–orbit coupling.", "The remaining notes are on the crystal's structure and ground state.", "Its orders lie further apart than couplings of spins could put them, mostly by their fillings of the 5f orbitals, so the order is in doubt."]}, "run_times": {"this_property": ["r²SCAN single point with electric field gradients (16 atoms, 720 k-points, spin-polarised, 800 eV cutoff): 2.2 min on 32 vCPUs (Intel Xeon).", "r²SCAN single point with electric field gradients (16 atoms, 360 k-points, spin-polarised, 800 eV cutoff): 2.3 min on 16 vCPUs (Intel Xeon).", "Together these used 1.8 vCPU-hours."]}}